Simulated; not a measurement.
{"formula": "La3Ag2In7", "space_group": "R-3m", "property": "relaxed structure and formation energy", "method": {"name": "r²SCAN", "program": "dft", "known_error": "On alloys and other crystals with few anions or none in our tests, it missed measured formation enthalpies by 0.05 eV per atom and volumes by 1.5% on average. Its competing phases and elements may have used any of our builds. Put on one zero, their energies agreed within 0.13 meV per atom in nine of ten, but about one magnetic run in fifty ended in another state."}, "notes": ["A learned potential took the relaxation's first steps, and DFT finished it. No distortion of lower symmetry was looked for, except any that an order of spins or orbitals brings, so the crystal may be unstable against one.", "The hull is built from a list of measured and predicted phases of these elements, in the same method. Most of those were relaxed by a learned potential and then loosely by DFT, which in a few left the potential's cell as it was.", "In our tests the cohesive energies of 22 transition metals missed by 0.4 eV per atom on average, and a compound carries its elements' errors in proportion.", "The states at the Fermi level are averaged over about 0.1 eV.", "A label such as La1 counts that element's sites, in the structure's order.", "The formation energy is relative to double hcp La, fcc Ag and tetragonal In.", "Our list of phases has no other structure of this formula, so none was compared."], "values": {"formation_energy_eV_per_atom": -0.512, "energy_above_hull_meV_per_atom": 32, "cohesive_energy_eV_per_atom": 3.37, "band_gap_eV": 0.0, "states_at_fermi_level_per_eV_per_atom": 0.41, "unenhanced_sommerfeld_coefficient_mJ_per_K2_per_mol_of_atoms": 0.96, "density_g_per_cm3": 7.8, "volume_Å3_per_atom": 25.48, "magnetic_order": "none", "dimensions_of_bonding": 3, "is_polar": false, "nearest_neighbours_Å": {"Ag–In": 2.84, "In–In": 2.97, "La–In": 3.51, "La–Ag": 3.53}, "neighbours": {"La1": "6 Ag at 3.53 Å, 12 In at 3.81 Å and 2 La at 4.02 Å", "La2": "12 In (6 at 3.51, 3 at 3.60 and 3 at 3.61 Å) and 4 La (3 at 3.81 and 1 at 4.02 Å)", "Ag": "6 In (3 at 2.84 and 3 at 2.92 Å), 3 La at 3.53 Å and 3 Ag at 3.53 Å", "In1": "6 In at 3.05 Å and 6 La at 3.60 Å [icosahedron]", "In2": "2 Ag at 2.84 and 2.92 Å, 5 In (2 at 2.97, 1 at 3.05 and 2 at 3.14 Å) and 5 La (2 at 3.51, 1 at 3.61 and 2 at 3.81 Å) [icosahedron]"}, "lowest_mixture_of_other_formulas": [{"formula": "La4AgIn12", "space_group": "Im-3m", "share_of_atoms": 0.405, "formation_energy_eV_per_atom": -0.562, "structure_is_from": "Alexandria"}, {"formula": "La3Ag4In7", "space_group": "C2/m", "share_of_atoms": 0.367, "formation_energy_eV_per_atom": -0.469, "structure_is_from": "Alexandria"}, {"formula": "La2AgIn3", "space_group": "P3m1", "share_of_atoms": 0.229, "formation_energy_eV_per_atom": -0.631, "structure_is_from": "our own calculations"}], "energy_above_that_mixture_meV_per_atom": 32}, "structure": {"cell": {"a": 6.106, "c": 28.403}, "sites": [["La", "3a", 0, 0, 0], ["La", "6c", 0, 0, 0.1414], ["Ag", "6c", 0, 0, 0.3363], ["In", "3b", 0, 0, 0.5], ["In", "18h", 0.1621, 0.8379, 0.2531]], "relaxed_in": "r²SCAN", "before_relaxation": {"source": "a calculated one from the Alexandria database", "space_group": "R-3m", "cell": {"a": 6.133, "c": 28.584}, "sites": [["La", "3a", 0, 0, 0], ["La", "6c", 0, 0, 0.1414], ["Ag", "6c", 0, 0, 0.3362], ["In", "3b", 0, 0, 0.5], ["In", "18h", 0.1621, 0.8379, 0.2526]]}}, "notes_on_the_results": {"notes": ["No lower state came from starting with parallel or opposed spins."]}, "run_times": {"relaxation_and_ground_state": ["The learned potential PET-MAD, first guess at the structure, which DFT may not use (12 atoms): 10 s on 4 vCPUs (Intel Xeon).", "r²SCAN single point, 10 runs (12 atoms): from 11 s (108 k-points, light settings) to 79 s (108 k-points, spin-polarised, light settings) on 4 vCPUs (Intel Xeon), summing to 5.6 min.", "r²SCAN single point, 3 runs (24 atoms, spin-polarised, light settings): from 23 s (98 k-points) to 66 s (100 k-points) on 16 vCPUs (Intel Xeon), summing to 2.0 min.", "r²SCAN relaxation (12 atoms, 196 k-points, 5 steps): 20 s on 16 vCPUs (Intel Xeon).", "r²SCAN single point with band energies (12 atoms, 196 k-points, bands at 98 k-points): 14 s on 16 vCPUs (Intel Xeon).", "Together these used 65 vCPU-minutes."]}}